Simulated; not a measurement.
{"formula": "HoNiSb", "space_group": "F-43m", "property": "the paramagnet's gap, local moments and mass enhancement, from its d electrons' repulsion", "method": {"name": "DFT+DMFT, starting from the crystal as relaxed in r²SCAN", "program": "w2dynamics 1.1.5; Quantum ESPRESSO 7.5; TRIQS 4.0.2", "settings": {"double_counting": "fixed", "bands": "pbesol", "kelvin": 600, "anion_u": true}, "run_in": "PBEsol+DMFT at 600 K with a fixed double counting", "by_quantity": ["band gap: PBEsol+DMFT at 600 K with a fixed double counting, paramagnetic"], "in_general": "Dynamical mean-field theory solves open d shells' density–density repulsion by quantum Monte Carlo, without magnetic order, spin–orbit coupling or correlations between atoms. It starts from DFT, with a fixed U lowering anions' p levels. U is from linear response (±0.5 eV), and J 70% of the atom's. Gaps are mostly within 1 eV of measurement (Fe₂O₃'s is nearly doubled), γ within about threefold. Some Mott insulators stay metallic. This calculation starts from PBEsol's bands. In our tests its gaps on r²SCAN's and PBEsol's bands differed by up to about 0.8 eV, either way. On r²SCAN's its γ was lower in 9 of 10 metals, typically by 15%, and so further below measurement in 8. On r²SCAN's bands over a third of the high-spin oxides of Mn, Fe and Co didn't settle, and so got no values. On PBEsol's, the fluoride MnF₂'s gap is 2 to 4 eV too narrow. Quantum ESPRESSO gives the bands and U. TRIQS gives the orbitals and lattice sums, and w2dynamics the Monte Carlo, which TRIQS repeats. Our own scripts run the loop, fit the self-energy, and derive gaps, masses and γ.", "caveats": ["A broad band may give none, though it holds many states. The gap is found from a self-energy that is continued from imaginary frequencies, so gaps that differ by under about 0.4 eV may differ only by noise.", "Hund's coupling, the double counting and the use of a U on anions were chosen here to suit measured gaps, masses and heat capacities, perhaps including this crystal's.", "Our PAW files hold the 4f electrons of Ho in the core, as those of a trivalent ion, so its 4f moments and levels are left out unless a method treats that shell by name."]}, "structure": {"cell": {"a": 6.286}, "sites": [["Ho", "4a", 0, 0, 0], ["Ni", "4c", 0.25, 0.25, 0.25], ["Sb", "4b", 0.5, 0.5, 0.5]], "relaxed_in": "r²SCAN", "starting_structure": "a measured one from the Crystallography Open Database"}, "values": {"paramagnet's_state_by_DMFT_(insulator_semimetal_bad_metal_damped_metal_or_Fermi_liquid)": "insulator", "paramagnet's_gap_by_DMFT_in_eV": 0.2, "magnetic_ions'_share_of_the_states_at_the_poorer_edge_of_the_gap_by_DMFT_taken_as_0_if_there_is_no_gap_or_a_wide_band_sets_it_in_%": 0, "mass_enhancement_by_DMFT": null, "electronic_heat_capacity_coefficient_γ_by_DMFT_per_formula_unit_in_mJ/(mol_K²)": null, "paramagnet's_largest_lasting_local_moment_along_one_axis_by_DMFT_in_μB": 0.0, "largest_instantaneous_local_moment_along_one_axis_by_DMFT_in_μB": 0.95}, "notes_on_the_results": {"notes": ["The paramagnet is an insulator, with a gap of 0.2 eV, where the bands have a gap of 0.3 eV. In their nearest 0.5 eV, the main bodies of states are 40% Ni d on the filled side and 31% Ni d on the empty one. They begin 0.2 eV further apart than the gap's edges, so the few states that set it may be of another kind.", "Ni's d shell holds 9.08 electrons with its share of the bonds (8.99 in the bands), and that number fluctuates by ±0.65. Electrons in each orbital: t₂ 1.82 × 3; e 1.81 × 2.", "Ni's moment is 0.95 μB at any instant, as a root mean square along one axis, and 0.02 μB of that lasts rather than being screened. Its d states peak at about −1.5 eV from the middle of the gap. Peaks that lie over 1 eV away are rough, and may merge. A broad band may give none, though it holds many states. The gap is found from a self-energy that is continued from imaginary frequencies, so gaps that differ by under about 0.4 eV may differ only by noise."], "on_the_method": {"caveats": ["In their nearest 0.5 eV, the main bodies of states are 40% Ni d on the filled side and 31% Ni d on the empty one. They begin 0.2 eV further apart than the gap's edges, so the few states that set it may be of another kind."]}}, "run_times": {"this_calculation": ["Quantum ESPRESSO, DFPT@PBEsol linear-response Hubbard U with its ground state (3 atoms, 1 perturbed atom, coarse k- and q-meshes): 66 s on 16 vCPUs (AMD EPYC)."]}}